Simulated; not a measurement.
{"formula": "RbMgAlSb2", "space_group": "C2/m", "property": "band gap", "method": {"name": "HSE06, without phonons or spin–orbit coupling, but for the values that name the coupling", "program": "dft", "known_error": "In our tests on 150 semiconductors to which it gave 1 to 4 eV, HSE06 missed the measured gap by 0.3 eV on average, and was up to about 1 eV too narrow in ionic ones."}, "notes": ["HSE06's band edges were sought on its k-mesh, at points where the ground state's bands lie at or near their edges, and where its own levels pointed to a narrower gap. So a place that symmetry doesn't fix is usually taken from those bands, and is only rough.", "The change that spin–orbit coupling makes to the gap is from HSE06 made self-consistent with it.", "In our tests on 16 gaps under 4 eV, HSE06 with the coupling was 0.2 eV narrower than measured on average, and it can be 1 eV narrower in an ionic crystal.", "Coordinates of k are in the reciprocal axes of the conventional cell."], "values": {"band_gap_eV": 1.34, "gap_type": "indirect", "valence_top_at": "near k = (0.5, 0, −0.17)", "conduction_bottom_at": "zone-boundary point k = (1, 0, 0)", "least_direct_gap_eV": 1.39, "least_direct_gap_at": "zone-boundary point k = (1, 0, 0)", "band_gap_with_spin_orbit_eV": 1.15, "least_direct_gap_with_spin_orbit_eV": 1.22}, "structure": {"cell": {"a": 14.617, "b": 4.474, "c": 11.54, "beta": 121.4}, "sites": [["Rb", "4i", 0.1729, 0, 0.1333], ["Mg", "4i", 0.3539, 0, 0.5788], ["Al", "4i", 0.0333, 0, 0.6835], ["Sb", "4i", 0.1562, 0, 0.5727], ["Sb", "4i", 0.4512, 0, 0.1712]], "relaxed_in": "r²SCAN+rVV10", "starting_structure": "a calculated one from the Alexandria database"}, "ground_state": {"method": "r²SCAN+rVV10", "program": "dft", "energy_above_hull_meV_per_atom": 32, "band_gap_eV": 1.13, "band_gap_with_spin_orbit_eV": 0.96, "magnetic_order": "none"}, "run_times": {"this_property": ["HSE06 single point with band energies, 2 runs (10 atoms): 11 s (24 k-points, bands at 1 k-point) and 30 s (54 k-points, bands at 6 k-points) on 16 vCPUs (Intel Xeon).", "HSE06+SOC single point with band energies (10 atoms, 24 k-points, bands at 1 k-point): 76 s on 16 vCPUs (Intel Xeon).", "Together these used 31 vCPU-minutes."]}}